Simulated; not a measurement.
{"material": "amorphous Tm₀.₈Nb₀.₂O₁.₇ on InP", "family": "amorphous insulators on silicon, germanium and other cubic channels", "design": {"channel": "InP", "host": "Tm", "guest": "Nb", "share": 0.2, "nitrogen": 0}, "what": "one cell of amorphous Tm₀.₈Nb₀.₂O₁.₇", "formula": "Nb7Tm29O61", "method": "Quenched from the melt with the learned potential PET-MAD, which also gave the vibrations, and relaxed with its cell in r²SCAN (our DFT code). The gap with vibrations is from one snapshot, so its difference from the gap at rest is noisy. A gap is at Γ. It passes over one filled level for every 20 anions, and up to as many empty ones that are spread over fewer than ten atoms. The optical permittivity is from r²SCAN in VASP.", "check_against_measurements": {"summary": "This method failed its check, against internal photoemission from one group on 12 channels and photoemission from seven groups on silicon. Between channels, a change in the insulator's conduction edge over the channel's valence edge was 0.68 eV off (root mean square), where 0.5 was allowed and predicting no change gives 0.70. A change of insulator was 0.69 eV off for electrons, against 0.64, and 0.87 for holes, against 0.92. Without silica, both were about twice as far off as predicting no change. Against internal photoemission, the conduction edges of insulators other than silica lay 0.5 eV too low on silicon, on average, and 0.5 eV too high on germanium. Barriers for holes were 0.7 eV too high on average, and Al₂O₃'s and HfO₂'s on silicon 0.9 to 2.3 eV too high. Nine of the alloy channels weren't compared, SiGe among them. The channel's gap, which the barrier for electrons subtracts, is unchecked, as are the density, the permittivity and the bonds.", "properties": {}}, "known_limit": "Where our DFT code holds a lanthanide's 4f shell in the core, it uses pslibrary's PAW files with an added f projector. That projector was set by agreement with VASP, so a repeat in VASP isn't wholly independent.", "caveats": ["The learned potential treated Tm as Lu. DFT has Tm with its 4f shell in the core, so the edges leave out any 4f levels.", "By our own rule, a cell is partly crystallised if its cations' strongest Bragg peak is over half a perfect crystal's. Glassy ones have 0.15 to 0.4 of it, and some lie between.", "The hybrid's gaps of these glasses can miss those of real films by about 2 eV either way. Silica's is 9.9 eV against a measured 8.9 (Afanas'ev and Stesmans, 2000)."], "quench_ps": 15.0, "partly_crystallised": false, "density_g_cm3": 8.074, "optical_permittivity_zz": 3.978, "gap_ev": {"r2scan": 3.71, "hse06": 4.782, "dielectric_dependent_pbe0": 5.548, "dielectric_dependent_pbe0_with_vibrations": 5.115}, "cations": {"Nb": {"anions_around": 6.0, "median_bond_angstrom": 1.982}, "Tm": {"anions_around": 6.345, "median_bond_angstrom": 2.249}}, "largest_force_left_ev_angstrom": 0.014, "structure_from_learned_potential": {"lattice_angstrom": [[11.058, 0.0, 0.0], [0.0, 11.058, 0.0], [0.0, 0.0, 11.058]], "sites_fractional": [["Tm", 0.3671, 0.1489, 0.8166], ["O", 0.3521, 0.9295, 0.6643], ["Tm", 0.9865, 0.5388, 0.7014], ["O", 0.0976, 0.9059, 0.6298], ["O", 0.2227, 0.3807, 0.4479], ["O", 0.7031, 0.1752, 0.8396], ["Tm", 0.7001, 0.0177, 0.4244], ["Nb", 0.0192, 0.7974, 0.4922], ["Tm", 0.3304, 0.4939, 0.781], ["Tm", 0.1838, 0.6718, 0.0052], ["Tm", 0.6713, 0.5118, 0.1193], ["Tm", 0.4472, 0.7838, 0.5753], ["Tm", 0.8679, 0.2488, 0.1889], ["O", 0.5254, 0.1326, 0.1845], ["O", 0.4838, 0.3668, 0.402], ["O", 0.1224, 0.8454, 0.9365], ["Tm", 0.9557, 0.5052, 0.0396], ["O", 0.5466, 0.7204, 0.106], ["Nb", 0.4119, 0.0523, 0.2862], ["O", 0.2749, 0.0847, 0.1748], ["O", 0.8728, 0.4571, 0.2075], ["O", 0.0054, 0.1881, 0.5546], ["O", 0.2329, 0.7863, 0.162], ["O", 0.8465, 0.1182, 0.0417], ["Tm", 0.7309, 0.7599, 0.6141], ["O", 0.6327, 0.7566, 0.8692], ["Tm", 0.8384, 0.7267, 0.8944], ["Tm", 0.0248, 0.8108, 0.2056], ["O", 0.9196, 0.3581, 0.7303], ["Tm", 0.9343, 0.0247, 0.6632], ["O", 0.7678, 0.1036, 0.5927], ["O", 0.0805, 0.66, 0.5682], ["O", 0.9121, 0.4534, 0.4674], ["O", 0.4174, 0.9249, 0.1417], ["O", 0.3538, 0.8165, 0.9393], ["Tm", 0.9568, 0.9777, 0.9627], ["O", 0.0534, 0.6354, 0.1316], ["O", 0.9953, 0.323, 0.0155], ["O", 0.0483, 0.2222, 0.2381], ["O", 0.8784, 0.8257, 0.0631], ["Tm", 0.6511, 0.5185, 0.772], ["O", 0.8176, 0.633, 0.7253], ["O", 0.6563, 0.9314, 0.0609], ["O", 0.2719, 0.3343, 0.1193], ["Nb", 0.5288, 0.8383, 0.9703], ["O", 0.4964, 0.4386, 0.1464], ["O", 0.7662, 0.2084, 0.3583], ["Nb", 0.2507, 0.9428, 0.0644], ["O", 0.1135, 0.8852, 0.3871], ["O", 0.5713, 0.6512, 0.6462], ["Tm", 0.3912, 0.2683, 0.5287], ["O", 0.6779, 0.4112, 0.6139], ["O", 0.3744, 0.9091, 0.3927], ["O", 0.6095, 0.9052, 0.5785], ["O", 0.7343, 0.6482, 0.4606], ["O", 0.5981, 0.8686, 0.3072], ["O", 0.3058, 0.6803, 0.6921], ["Tm", 0.2427, 0.998, 0.5244], ["O", 0.1588, 0.458, 0.6826], ["O", 0.5267, 0.1159, 0.4082], ["O", 0.8282, 0.9274, 0.2837], ["O", 0.0839, 0.9839, 0.1157], ["Tm", 0.228, 0.8355, 0.7706], ["O", 0.2404, 0.0543, 0.9344], ["Tm", 0.6187, 0.0586, 0.7142], ["Tm", 0.8197, 0.2935, 0.5521], ["Tm", 0.1113, 0.2715, 0.7201], ["O", 0.7627, 0.6702, 0.2084], ["Nb", 0.8352, 0.5537, 0.3563], ["Tm", 0.8657, 0.2512, 0.888], ["O", 0.6989, 0.3086, 0.1033], ["Tm", 0.253, 0.5458, 0.5246], ["O", 0.5205, 0.9972, 0.8834], ["Tm", 0.628, 0.1326, 0.0136], ["O", 0.2968, 0.5275, 0.9718], ["Nb", 0.3976, 0.3853, 0.0224], ["O", 0.4887, 0.1803, 0.6724], ["O", 0.0204, 0.6114, 0.8806], ["Tm", 0.1219, 0.2376, 0.4054], ["O", 0.2428, 0.1604, 0.6367], ["O", 0.2911, 0.1376, 0.3965], ["O", 0.9975, 0.1259, 0.822], ["O", 0.404, 0.4523, 0.6083], ["O", 0.8626, 0.8975, 0.8003], ["O", 0.6803, 0.4715, 0.3254], ["Tm", 0.4198, 0.7646, 0.2601], ["O", 0.4623, 0.2344, 0.9676], ["O", 0.5014, 0.4633, 0.8768], ["O", 0.4057, 0.6546, 0.4285], ["Tm", 0.564, 0.5151, 0.4897], ["Tm", 0.1469, 0.207, 0.0755], ["Nb", 0.723, 0.8354, 0.1926], ["O", 0.7772, 0.539, 0.9565], ["O", 0.8735, 0.8763, 0.5344], ["O", 0.9561, 0.6993, 0.3615], ["O", 0.2624, 0.308, 0.849], ["Tm", 0.5963, 0.2849, 0.284]]}, "structure_after_r2scan": {"lattice_angstrom": [[11.229, 0.081, -0.316], [0.081, 10.853, -0.042], [-0.316, -0.042, 11.021]], "sites_fractional": [["Tm", 0.372, 0.1381, 0.8048], ["O", 0.3512, 0.9416, 0.6603], ["Tm", 0.987, 0.5427, 0.7048], ["O", 0.0985, 0.9331, 0.6243], ["O", 0.2275, 0.3972, 0.4373], ["O", 0.7039, 0.1817, 0.8477], ["Tm", 0.7008, 0.0173, 0.4202], ["Nb", 0.0193, 0.8111, 0.4945], ["Tm", 0.3435, 0.5013, 0.7791], ["Tm", 0.1653, 0.6517, 0.0054], ["Tm", 0.6219, 0.5178, 0.0579], ["Tm", 0.4514, 0.7944, 0.5753], ["Tm", 0.864, 0.2443, 0.2029], ["O", 0.5288, 0.1278, 0.1815], ["O", 0.4808, 0.381, 0.3891], ["O", 0.1246, 0.8288, 0.9273], ["Tm", 0.9255, 0.5155, 0.0827], ["O", 0.5476, 0.7075, 0.1125], ["Nb", 0.4122, 0.0573, 0.2787], ["O", 0.2783, 0.0793, 0.153], ["O", 0.9103, 0.437, 0.2602], ["O", 0.9947, 0.2038, 0.5623], ["O", 0.2374, 0.7833, 0.1534], ["O", 0.8441, 0.1181, 0.0477], ["Tm", 0.7385, 0.7672, 0.6035], ["O", 0.631, 0.7318, 0.888], ["Tm", 0.8358, 0.7194, 0.8943], ["Tm", 0.0329, 0.8138, 0.2069], ["O", 0.9272, 0.3621, 0.7375], ["Tm", 0.9333, 0.0398, 0.6645], ["O", 0.7649, 0.1163, 0.5931], ["O", 0.0834, 0.6851, 0.5914], ["O", 0.9185, 0.4858, 0.5104], ["O", 0.4225, 0.9192, 0.1302], ["O", 0.3616, 0.8021, 0.9335], ["Tm", 0.9411, 0.9785, 0.9599], ["O", 0.0595, 0.6303, 0.1513], ["O", 0.9785, 0.3306, 0.0452], ["O", 0.0417, 0.1937, 0.2614], ["O", 0.8848, 0.8159, 0.0637], ["Tm", 0.6528, 0.524, 0.7674], ["O", 0.816, 0.6341, 0.7204], ["O", 0.6603, 0.9198, 0.0692], ["O", 0.2573, 0.3177, 0.1163], ["Nb", 0.5275, 0.8336, 0.9706], ["O", 0.4846, 0.4206, 0.1409], ["O", 0.7628, 0.193, 0.3558], ["Nb", 0.2546, 0.9317, 0.0475], ["O", 0.1185, 0.8869, 0.3874], ["O", 0.5805, 0.6621, 0.6396], ["Tm", 0.3967, 0.2764, 0.5149], ["O", 0.6728, 0.4086, 0.6184], ["O", 0.3806, 0.9143, 0.3829], ["O", 0.6114, 0.913, 0.5753], ["O", 0.7228, 0.6634, 0.4392], ["O", 0.604, 0.8596, 0.3046], ["O", 0.3184, 0.6869, 0.6882], ["Tm", 0.245, 0.0044, 0.5104], ["O", 0.1641, 0.465, 0.6849], ["O", 0.5249, 0.1258, 0.4054], ["O", 0.8286, 0.9128, 0.2822], ["O", 0.0878, 0.9834, 0.0968], ["Tm", 0.2281, 0.8442, 0.7662], ["O", 0.254, 0.0182, 0.8975], ["Tm", 0.6265, 0.0671, 0.7108], ["Tm", 0.812, 0.3063, 0.5399], ["Tm", 0.112, 0.2769, 0.7269], ["O", 0.7722, 0.6345, 0.1884], ["Nb", 0.8394, 0.5503, 0.3706], ["Tm", 0.8599, 0.2761, 0.8948], ["O", 0.7005, 0.32, 0.1084], ["Tm", 0.2554, 0.5607, 0.5238], ["O", 0.5314, 0.9878, 0.8777], ["Tm", 0.6342, 0.1291, 0.0165], ["O", 0.297, 0.5206, 0.9683], ["Nb", 0.373, 0.3632, 0.02], ["O", 0.4853, 0.1813, 0.6674], ["O", 0.0013, 0.6006, 0.9013], ["Tm", 0.1207, 0.2513, 0.4257], ["O", 0.2332, 0.1807, 0.6085], ["O", 0.2915, 0.1455, 0.3797], ["O", 0.9956, 0.1335, 0.8368], ["O", 0.4102, 0.4598, 0.6064], ["O", 0.8507, 0.8974, 0.7935], ["O", 0.7126, 0.4343, 0.3766], ["Tm", 0.4211, 0.7608, 0.255], ["O", 0.4623, 0.2229, 0.9633], ["O", 0.5156, 0.4779, 0.8904], ["O", 0.4054, 0.6616, 0.4287], ["Tm", 0.5664, 0.5218, 0.4862], ["Tm", 0.1186, 0.192, 0.0983], ["Nb", 0.7231, 0.813, 0.1975], ["O", 0.7736, 0.5147, 0.9407], ["O", 0.8725, 0.8913, 0.5295], ["O", 0.9583, 0.7036, 0.3685], ["O", 0.2764, 0.3074, 0.8451], ["Tm", 0.5942, 0.292, 0.2788]]}, "run_times": ["r²SCAN and HSE06 on the channel's crystal in our DFT code (8 atoms): 28 s on 16 vCPUs (AMD EPYC).", "melt, quench and vibrations of the glass with PET-MAD, 6 runs (97 atoms): 1,325 to 2,399 s each on 4 vCPUs (AMD EPYC, Intel Xeon).", "r²SCAN relaxation of the glass in our DFT code, 6 runs (97 atoms): 447 to 767 s each on 16 vCPUs (AMD EPYC, Intel Xeon).", "levels of the glass in our DFT code, once with HSE06 and twice with dielectric-dependent PBE0, 6 runs (97 atoms): 225 to 471 s each on 16 vCPUs (AMD EPYC, Intel Xeon).", "melt and quench of the insulator on the channel with PET-MAD, 10 runs (235 atoms): 542 to 2,800 s each on 16 vCPUs (AMD EPYC, Intel Xeon).", "r²SCAN relaxation of the stack in our DFT code, 10 runs (235 atoms): 263 to 876 s each on 16 vCPUs (AMD EPYC, Intel Xeon)."]}